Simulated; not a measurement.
{"formula": "CoP", "space_group": "Pnma", "property": "relaxed structure and ground state", "method": {"name": "MS2", "program": "VASP 6.6.1", "in_general": "The crystal is relaxed with density functional theory in VASP, a plane-wave PAW code, using MS2, a meta-GGA functional, with spin. DFT starts from a learned potential's guess (PET-MAD or PET-OMat) where that lies near the starting structure, and from the starting structure too where the guess goes far. A few collinear magnetic orders are tried wherever a moment survives, and the relaxation keeps the starting symmetry unless such an order lowers it. All this is at 0 K, for perfectly ordered crystals, without zero-point energy, spin–orbit coupling, a Hubbard U or long-range dispersion forces. VASP gives the energies, forces and stresses, and our own optimiser moves the atoms and the cell, with the stress corrected for the finite cutoff. In our tests, runs on one structure settled in states up to 0.17 eV per atom apart, and volumes were up to 8% too small.", "caveats": ["In our tests on magnetic metals, MS2's runs in VASP on one structure settled in states up to 0.17 eV per atom apart."]}, "values": {"volume_Å3_per_atom": 11.31, "density_g_per_cm3": 6.6, "formation_energy_eV_per_atom": -0.451, "band_gap_eV": 0.0, "magnetic_order": "ferromagnetic", "net_spin_moment_μB_per_formula_unit": 0.29, "largest_atomic_spin_moment_μB": 0.3}, "structure": {"cell": {"a": 5.024, "b": 3.268, "c": 5.511}, "sites": [["Co", "4c", -0.0006, 0.25, 0.2005], ["P", "4c", 0.1907, 0.25, 0.5822]], "relaxed_in": "MS2", "starting_structure": "a measured one from the Crystallography Open Database", "before_relaxation": {"space_group": "Pnma", "cell": {"a": 5.076, "b": 3.281, "c": 5.599}, "sites": [["Co", "4c", 0.005, 0.25, 0.2], ["P", "4c", 0.19, 0.25, 0.57]]}}, "measured": ["Measured at an unlisted temperature: a = 5.076 Å, b = 3.281 Å and c = 5.599 Å (Wyckoff, Crystal Structures, volume 1, 1963; COD 9008928). The relaxed volume is 3.0% smaller. In the measured cell, the relaxed fractional coordinates put every atom within 0.07 Å of its measured place."], "notes_on_the_results": {"notes": ["Relaxed CoP: space group Pnma, 8 atoms in the primitive cell, 11.31 Å³ per atom, 6.60 g/cm³", "Neighbours: Co has 6 P at 2.20 to 2.35 Å and 4 Co (2 at 2.57 and 2 at 2.75 Å) [CoP₆ octahedron, angles 72 to 106°]. P has 6 Co at 2.20 to 2.35 Å.", "Formation energy: −0.451 eV per atom, from ferromagnetic fcc Co (space group Fm-3m, not its usual form) and black P (space group Cmce; measured enthalpies usually start from red P or else from white P, which lies higher).", "Magnetism: ferromagnetic, with a net moment of 0.29 μB per formula unit (μ₀M = 0.150 T). The moments within atomic spheres, whose radii are about 0.4 of each atom's shortest bond and so grow with it, are Co 0.30 μB.", "This is the lowest state found from 14 collinear starts. On the structure relaxed from parallel spins, rougher runs with fewer k-points give the states these energies in meV per Co, by the share of Co–Co pairs that are opposed: parallel, 0; none at 2.57 Å, half at 2.74 Å and all at 5.51 Å, +12.3; none at 2.57 Å, half at 2.74 Å and none at 5.51 Å, +13.5; half at 2.57 Å, none at 2.74 Å and none at 5.51 Å, +16.5. With each relaxed and with the full k-points, the best other state lies 11.3 meV per Co higher. The list leaves out further states, from +21 up.", "Band gap (MS2): none, so it is a metal. Its electrons could fill whole bands, but these overlap the next by at least 1.53 eV. The density of states at the Fermi level, averaged over about 0.1 eV, is 0.27 per eV per atom. Its spin polarisation is 50%, in favour of the majority spin."]}, "run_times": {"this_calculation": ["VASP, MS2 single point, 11 runs (8 atoms): from 3.0 min (54 k-points, spin-polarised, light settings) to 9.4 min (378 k-points, spin-polarised, light settings) on 4 vCPUs, summing to 79 min.", "VASP, MS2 single point, 12 runs (spin-polarised): from 5.4 min (16 atoms, 120 k-points, light settings) to 59 min (16 atoms, 256 k-points) on 16 vCPUs, summing to 3.2 h.", "The learned potential PET-OMat, finite-difference Hessian to precondition DFT's relaxation, 15 runs: from 7 s (8 atoms) to 12 s (16 atoms) on 4 vCPUs (AMD EPYC), summing to 2.5 min.", "VASP, MS2 relaxation, 7 runs: from 6.4 min (8 atoms, 224 k-points, 4 steps) to 27 min (16 atoms, 112 k-points, spin-polarised, 4 steps) on 16 vCPUs, summing to 1.7 h.", "VASP, MS2 relaxation, 8 runs (16 atoms, spin-polarised): from 14 min (120 k-points, 4 steps) to 70 min (5×5×5 k-mesh, 4 steps) on 32 vCPUs, summing to 4.4 h.", "VASP, MS2 single point with band energies (8 atoms, 512 k-points, bands at 225 k-points, spin-polarised): 15 min on 16 vCPUs (AMD EPYC).", "Together these used 229 vCPU-hours."]}}